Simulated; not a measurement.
{"formula": "Ni3Rh3Ga2", "space_group": "Pmmm", "property": "magnetic ground state among collinear orders", "method": {"name": "r²SCAN", "program": "dft", "known_error": "On metals of V to Ni other than oxides and halides in our tests, it told rightly whether a magnet has a net moment or is an antiferromagnet in 82 of 96, made strong magnets' net moments 14% too large on average, and gave moments to 13 of 22 that have no magnetic order. Its competing phases and elements may have used any of our builds. Put on one zero, their energies agreed within 0.13 meV per atom in nine of ten, but about one magnetic run in fifty ended in another state."}, "notes": ["The moments are spins alone, and a site's is that within a sphere whose radius is about 0.4 of its atom's shortest bond.", "A label such as Ni1 counts that element's sites, in the structure's order.", "Plain r²SCAN's moments in the antiferromagnetic metals that we tested were about right where the measured ones are large, but 1 to 2 μB too high where those are about 2 μB or less. Plain r²SCAN also gives moments, small or large, to many metals that have no magnetic order."], "caution": "Some of these results are doubtful; see the notes after them.", "values": {"magnetic_order": "antiferromagnetic", "kind_of_order_is_decided_in_this_method": false, "net_moment_μB_per_formula_unit": 0.0, "site_moments_μB": {"Ni1": [0.43, -0.43], "Ni2": [0.92, -0.92], "Rh1": [0.33, -0.33]}, "list_of_orders": [{"order": "the ground state's order (spins opposed in none of the Ni2–Ni2 pairs at 2.89 Å, none at 3.06 Å, none of the Ni1–Ni1 pairs at 4.09 Å, none of the Ni2–Ni2 pairs at 4.09 Å, all of the Ni1–Ni1 pairs at 4.13 Å and all of the Ni2–Ni2 pairs at 4.13 Å)", "energy_meV_per_magnetic_atom": -3.4}, {"order": "parallel spins (0.4 μB on Rh)", "energy_meV_per_magnetic_atom": 0}, {"order": "spins opposed in none of the Ni2–Ni2 pairs at 2.89 Å, none at 3.06 Å, all at 4.09 Å and all at 4.13 Å (0.9 μB on only 2/3 of the Ni and no moment on Rh)", "energy_meV_per_magnetic_atom": 4.5}]}, "structure": {"cell": {"a": 4.106, "b": 4.153, "c": 5.896}, "sites": [["Ni", "1a", 0, 0, 0], ["Ni", "2s", 0.5, 0, 0.2413], ["Rh", "1c", 0, 0, 0.5], ["Rh", "1f", 0.5, 0.5, 0], ["Rh", "1h", 0.5, 0.5, 0.5], ["Ga", "2r", 0, 0.5, 0.2466]], "relaxed_in": "r²SCAN", "starting_structure": "a calculated one from the Alexandria database"}, "ground_state": {"method": "r²SCAN", "program": "dft", "energy_above_hull_meV_per_atom": 83}, "notes_on_the_results": {"notes": ["By their coarse meshes of k-points, the list's energies can be several meV off.", "The magnetic order is undecided, since the lowest states are too close to rank with confidence. One of them has a net moment of 3.0 μB per formula unit, and the values are for another. Spins are parallel out to 4.11 Å, and opposed in all of the Ni2–Ni2 pairs at 4.15 Å and in none at 5.00 Å. That leaves out the Ni atoms with smaller moments. The spins form alternating (010) layers, 4.2 Å apart.", "This is the lowest state found from 43 collinear starts. The list's distances and energies, per magnetic atom, are from rougher runs with fewer k-points, on the structure relaxed from parallel spins. With the two compared states relaxed and with the full k-points, this state lies 3.3 meV per magnetic atom below parallel spins. The list leaves out further states, from +14.1 up. The atoms that count as magnetic here are 2/3 of the Ni."]}}